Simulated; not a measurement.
{"formula": "BaSrRh2Sn2", "space_group": "P4mm", "property": "plasma frequency and Fermi velocity", "method": {"name": "r²SCAN", "program": "The DFT code and BoltzTraP2 26.3.1", "known_error": "In our tests on 28 metals, its plasma frequencies missed the measured ones by 13% in the median and were mostly too high, most of all in the magnets Fe and FeSn, at 1.7 and 2.6 times the measured."}, "notes": ["BoltzTraP2 interpolated the bands from 126 irreducible k-points. The sums over the Fermi surface are at 300 K, without spin–orbit coupling. The plasma frequency is Drude's, unscreened. All electrons are taken to have one mean free path λ, which isn't calculated. Correlations that make electrons heavier are left out.", "These are the figures of the magnetic order that is given, and can change much with that order."], "caution": "The crystal's structure or ground state is in some doubt; see the notes after the results.", "values": {"plasma_frequency_eV": 3.07, "rms_fermi_velocity_1e5_m_per_s": 3.32, "resistivity_times_mean_free_path_1e-16_ohm_m2": 18.4, "lowest_plasma_frequency_eV": 2.59, "highest_plasma_frequency_eV": 3.28, "resistivity_times_mean_free_path_along_best_axis_1e-16_ohm_m2": 15.9, "resistivity_times_mean_free_path_along_worst_axis_1e-16_ohm_m2": 26.9, "spin_polarisation_of_current_percent": 12}, "structure": {"cell": {"a": 4.613, "c": 7.818}, "sites": [["Ba", "1a", 0, 0, 0], ["Sr", "1b", 0.5, 0.5, 0.3785], ["Rh", "2c", 0.5, 0, 0.6706], ["Sn", "1a", 0, 0, 0.4954], ["Sn", "1b", 0.5, 0.5, 0.8428]], "relaxed_in": "r²SCAN", "starting_structure": "a calculated one from the Open Quantum Materials Database"}, "ground_state": {"method": "r²SCAN", "program": "dft", "energy_above_hull_meV_per_atom": 29, "magnetic_order": "ferromagnetic", "kind_of_order_is_decided_in_this_method": false}, "notes_on_the_results": {"notes": ["The plasma frequency is 3.28 eV in the ab plane and 2.59 along c, with a root mean square of 3.07.", "The resistivity times λ is 15.9 × 10⁻¹⁶ Ω m² in the ab plane and 26.9 along c, with a harmonic mean of 18.4.", "The mean plasma frequency is 2.30 eV for the majority spin and 2.03 eV for the minority spin, which add in squares. In these sums the two spins have 0.57 and 0.34 states per eV and atom, with root-mean-square velocities of 3.15 and 3.58 × 10⁵ m/s. With one relaxation time, the current's spin polarisation is 12%, in favour of the majority spin.", "The remaining notes are on the crystal's structure and ground state.", "The magnetic order is undecided, since the lowest states are too close to rank with confidence. DFT often gives a metal weak moments that the real one lacks, so this one's may not be real."]}, "run_times": {"this_property": ["r²SCAN single point with band energies, 3 runs (6 atoms, 512 k-points, spin-polarised): from 18 s (bands at 54 k-points) to 96 s (bands at 320 k-points) on 16 vCPUs, summing to 2.3 min.", "BoltzTraP2, band interpolation and Boltzmann transport, 2 runs (6 atoms, 8 bands): 3 s (54 irreducible k-points) and 4 s (126 irreducible k-points) on 4 vCPUs (AMD EPYC).", "Together these used 38 vCPU-minutes."]}}